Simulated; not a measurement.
{"formula": "C16H16O4S", "space_group": "P-1", "property": "refractive index and optical absorption", "method": {"name": "r²SCAN+rVV10 by independent particles, moved to HSE06's gap, without excitons, local fields, phonons or spin–orbit coupling", "program": "dft", "known_error": "In our tests on three crystals of molecules or rare-gas atoms the refractive index was 6 to 9% too high, partly because their relaxed cells are denser than the measured ones."}, "notes": ["Local fields, which are strong in a molecule or a molecular ion, would lower the index most along its bonds, and can halve the birefringence, though they hardly changed a carbonate's.", "The onsets rest on HSE06's gap, which is too narrow in such crystals, and leave out excitons, which lower a real edge and so take back much of that error, or reverse it. In our two tests, that gap lay 0.3 and 0.4 eV above the measured edge of absorption.", "Coordinates of k are in the reciprocal axes of the conventional cell.", "The remaining notes are on the crystal's structure and ground state.", "In a crystal of molecules, the gap in r²SCAN+rVV10 was typically 35 to 45% narrower than by G₀W₀ in our tests."], "structure": {"cell": {"a": 6.632, "b": 9.877, "c": 10.934, "alpha": 100.08, "beta": 95.87, "gamma": 102.95}, "sites": [["C", "2i", 0.1263, 0.1454, 0.4069], ["C", "2i", 0.1625, 0.1623, 0.8955], ["C", "2i", 0.1755, 0.1812, 0.0253], ["C", "2i", 0.1792, 0.2628, 0.8204], ["C", "2i", 0.1884, 0.305, 0.4457], ["C", "2i", 0.2034, 0.3076, 0.111], ["C", "2i", 0.2203, 0.4106, 0.854], ["C", "2i", 0.2345, 0.4457, 0.092], ["C", "2i", 0.2376, 0.4771, 0.6339], ["C", "2i", 0.2491, 0.4967, 0.9811], ["C", "2i", 0.2448, 0.5058, 0.7697], ["C", "2i", 0.2907, 0.642, 0.9704], ["C", "2i", 0.2887, 0.6463, 0.841], ["C", "2i", 0.3299, 0.7673, 0.07], ["C", "2i", 0.3421, 0.799, 0.4051], ["C", "2i", 0.379, 0.8589, 0.2895], ["H", "2i", 0.0297, 0.8976, 0.5719], ["H", "2i", 0.0737, 0.3536, 0.4035], ["H", "2i", 0.1244, 0.1144, 0.3058], ["H", "2i", 0.1381, 0.0532, 0.8456], ["H", "2i", 0.1642, 0.0859, 0.0635], ["H", "2i", 0.1624, 0.2207, 0.7207], ["H", "2i", 0.1797, 0.7405, 0.3981], ["H", "2i", 0.2048, 0.2983, 0.2083], ["H", "2i", 0.2378, 0.0986, 0.4545], ["H", "2i", 0.2762, 0.927, 0.27], ["H", "2i", 0.2532, 0.5255, 0.1764], ["H", "2i", 0.3428, 0.3501, 0.4229], ["H", "2i", 0.3773, 0.884, 0.4886], ["H", "2i", 0.3761, 0.8851, 0.8901], ["H", "2i", 0.4408, 0.7268, 0.4189], ["H", "2i", 0.4594, 0.08, 0.7051], ["O", "2i", 0.1975, 0.3381, 0.5807], ["O", "2i", 0.2656, 0.5691, 0.5717], ["O", "2i", 0.338, 0.7391, 0.186], ["O", "2i", 0.3555, 0.89, 0.055], ["S", "2i", 0.3403, 0.7955, 0.7761]], "relaxed_in": "r²SCAN+rVV10", "starting_structure": "a measured one from the Crystallography Open Database"}, "values": {"refractive_index_at_long_wavelengths": 1.96, "electronic_permittivity": 3.84, "refractive_index_at_589_nm": 2.15, "refractive_index_at_589_nm_by_polarisation": {"at 5° from a": 1.59, "at 35° from c": 2.09, "at 26° from b": 2.64}, "birefringence_at_long_wavelengths": 0.731, "birefringence_at_589_nm": 1.048, "abbe_number": 4.7, "onset_of_direct_absorption_at_1_per_μm_eV": 2.91, "onset_above_band_gap_eV": 0.06, "onset_of_direct_absorption_at_10_per_μm_eV": 2.95, "direct_absorption_at_589_nm_per_μm": 0, "efficiency_of_an_ideal_solar_cell_0.5_μm_thick_by_direct_absorption_percent": 5.5}, "ground_state": {"method": "r²SCAN+rVV10", "program": "dft", "energy_above_hull_meV_per_atom": 193, "magnetic_order": "none"}, "notes_on_the_results": {"notes": ["Every transition is moved up by 0.58 eV, which makes the least direct gap 2.91 eV, as in HSE06. The band gap in HSE06 is 2.85 eV, and without phonons nothing is absorbed between the two.", "The transition across r²SCAN+rVV10's least direct gap, at a point near k = (−0.07, 0.42, 0.18), is weak: its Kane energy 2|p|²/m is 0.18 eV, as a mean over polarisations. The first transition at that point whose mean Kane energy is 1 eV or more lies 0.54 eV higher. But absorption is strong just above that gap, so the transition across the least direct gap doesn't describe the edge.", "Some polarisation reaches 1 per μm at 2.91 eV, and at 3.12 eV all of them do, a spread of 0.21 eV. The first polarisation lies at 28° from c and the last nearly perpendicular to the bc plane, 66° apart.", "Up to 10 eV, the mean ε₂, smoothed by 0.1 eV, has peaks of 7.1 at 3.5 eV, 2.3 at 4.6 eV, 1.9 at 5.4 eV and 0.99 at 6.4 eV.", "Sunlight (AM1.5G) offers 2.7 mA/cm² above the band gap of 2.85 eV, of which a film 500 nm thick on a mirror, with no reflection at its front, absorbs 2.4 by direct transitions. With only the radiative loss of a perfect absorber with that gap, a film's efficiency would be 5.5%."]}, "run_times": {"this_property": ["HSE06 single point with band energies (74 atoms, 16 k-points, bands at 6 k-points): 59 s on 32 vCPUs (Intel Xeon).", "r²SCAN+rVV10 single point with independent-particle optics (74 atoms, 36 k-points, 18-point k-mesh for the optics, 280 bands, k·p interpolation between the k-points): 47 s on 16 vCPUs (AMD EPYC).", "r²SCAN+rVV10 single point with independent-particle optics (74 atoms, 36 k-points, 1 k-point for the optics, 94 empty bands): 31 s on 16 vCPUs (AMD EPYC).", "Together these used 52 vCPU-minutes."]}}